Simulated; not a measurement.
{"formula": "IrSn2", "space_group": "Fm-3m", "property": "surface energy and work function", "of": {"face": "(1 0 0)", "termination": "half a plane of Sn, with Ir at 1.59 Å beneath it as cut"}, "method": {"name": "r²SCAN on a slab", "program": "dft", "known_error": "In our r²SCAN tests, work functions were 0.2 eV too low on average and up to 0.7 (37 faces of 16 crystals), and five elements' mean surface energies within 21% of measurement; compounds' are untested."}, "notes": ["The surface stress is rough: in our test on one face of a metal, it went from 0.8 to 1.9 N/m with the mesh and the thickness.", "The cut leaves half of one plane on each side, and a face that ends in a whole plane can have very different values.", "The cut breaks 29.6 Sn–Sn (3.18 Å) and 19.7 Ir–Sn (2.76 Å) bonds per nm², for the two new faces together.", "The slab is bare and stoichiometric. A learned potential (PET-OMat) chose its cut and starting positions, from which r²SCAN relaxed it. A reconstruction may have been missed, and no other thickness was tried.", "The values leave out spin–orbit coupling."], "caution": "The crystal's structure or ground state is in some doubt; see the notes after the results.", "values": {"surface_energy_J_per_m2": 1.35, "work_function_eV": 4.3, "tensile_surface_stress_averaged_over_directions_N_per_m": 1.0, "outer_atoms_move_out_from_slab_middle_A": {"Sn": -0.3}}, "structure": {"cell": {"a": 6.367}, "sites": [["Ir", "4a", 0, 0, 0], ["Sn", "8c", 0.25, 0.25, 0.25]], "relaxed_in": "r²SCAN", "starting_structure": "a measured one from the Crystallography Open Database", "slab": {"atoms": 15, "thickness_A": 15.9, "surface_cell": {"a": 4.5, "b": 4.5, "gamma": 90.0}}}, "ground_state": {"method": "r²SCAN", "program": "dft", "energy_above_hull_meV_per_atom": 0, "magnetic_order": "none"}, "notes_on_the_results": {"notes": ["Another cut of this face gives 1.38 J/m².", "The remaining notes are on the crystal's structure and ground state.", "Learned potentials relaxed some other structures of this formula and put them higher, and DFT didn't calculate them, so one may still be lower."]}, "run_times": {"this_property": ["The learned potential PET-OMat, first guess at the structure, which DFT may not use (3 atoms): 8 s on 4 vCPUs (AMD EPYC).", "The learned potential PET-OMat, screening and relaxations of candidate slabs, 3 runs (at most 112 atoms): from 29 s (1 face) to 85 s (8 faces) on 16 vCPUs, summing to 2.6 min.", "r²SCAN relaxation in a fixed cell, 5 runs (cell with vacuum): from 21 s (12 atoms, 64 k-points, 3 steps) to 7.4 min (42 atoms, 24 k-points, 4 steps) on 16 vCPUs (AMD EPYC), summing to 19 min.", "r²SCAN single point, 5 runs: from 26 s (12 atoms, 144 k-points, cell with vacuum) to 69 s (6 atoms, 1,701 k-points) on 4 vCPUs (Intel Xeon), summing to 3.8 min.", "r²SCAN single point, 5 runs: from 43 s (15 atoms, 144 k-points, cell with vacuum) to 3.6 min (42 atoms, 60 k-points, cell with vacuum) on 16 vCPUs (AMD EPYC), summing to 7.5 min.", "Together these used 7.9 vCPU-hours.", "These runs were for 5 cuts of its faces together."]}}